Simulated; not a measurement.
{"formula": "MgCd2O3", "space_group": "P-3m1", "property": "band gap", "method": {"name": "HSE06, without phonons or spin–orbit coupling, but for the values that name the coupling", "program": "dft", "known_error": "In our tests on 31 oxides and halides of Zn, Cd, Ga, In, Ge, Sn or Sb, HSE06's gap was nearly always narrower than the measured one, by 0.55 eV on average."}, "values": {"band_gap_eV": 2.08, "gap_type": "indirect, but nearly direct", "valence_top_at": "L", "conduction_bottom_at": "Γ", "least_direct_gap_eV": 2.11, "least_direct_gap_at": "Γ", "band_gap_with_spin_orbit_eV": 2.07}, "structure": {"cell": {"a": 3.197, "c": 8.001}, "sites": [["Mg", "1a", 0, 0, 0], ["Cd", "2d", "1/3", "2/3", 0.3234], ["O", "1b", 0, 0, 0.5], ["O", "2d", "1/3", "2/3", 0.858]], "relaxed_in": "r²SCAN", "starting_structure": "a calculated one from the Open Quantum Materials Database"}, "ground_state": {"method": "r²SCAN", "program": "dft", "energy_above_hull_meV_per_atom": 52, "band_gap_eV": 1.25, "magnetic_order": "none"}, "notes_on_the_results": {"notes": ["The gap with spin–orbit coupling is HSE06's, less the 0.01 eV that the coupling takes from the gap in r²SCAN on this structure."]}, "run_times": {"this_property": ["HSE06 single point with band energies (6 atoms, 243 k-points, bands at 4 k-points): 14 s on 16 vCPUs (AMD EPYC).", "r²SCAN+SOC single point with band energies (6 atoms, 144 k-points, with a search for the band edges over many further k-points): 7 s on 16 vCPUs (AMD EPYC).", "Together these used 5.6 vCPU-minutes.", "Of these, the runs added for a study of the band edges with spin–orbit coupling (methods run: r²SCAN+SOC) used 1.9 vCPU-minutes.", "A calculation may also rest on runs that weren't added for it."]}}